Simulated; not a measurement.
{"formula": "Mn3NiPt4", "space_group": "I4/mmm", "property": "orbital make-up of the electronic states", "method": {"name": "r²SCAN, with Löwdin's projections of the states", "program": "our DFT code", "known_error": "In our tests on 61 crystals, our DFT code and VASP agreed within 0.05 eV on a centre and 1 point on a share nine times in ten, but another choice of orbitals often changes a share by 10 to 60% of itself, and typically moves a centre by 0.1 eV, or by 0.3 for an early metal's d and 0.7 for a metal's p."}, "notes": ["Our DFT code projects the states on free atoms' orbitals, made orthogonal by Löwdin's method, and our own script averages over energy, so counts and shares are approximate.", "A shell's centre is the mean energy of the middle 80% of its filled states, over all its element's atoms, and its marks are the means around their 10% and 90% points. Its count includes its share of the bonds, so a formally empty shell has one too.", "Energies are from the Fermi level, and states are counted down to −12 eV. A shell may have gaps between its marks, so its centre is a mean and needn't be a level. Weight in a distant band can pull a mark far out, and the centre too.", "Densities of states are of both spins, and are converged to about 5%, except beside narrow peaks and in dips. Those at the Fermi level are averaged over about 0.1 eV, so beside a steep edge they take in its tail.", "The rest of the states lies in shells that aren't named, such as most elements' outer s, or in no orbital, as between the atoms. Most metals' empty p shells aren't projected on, so their neighbours' counts and shares take in part of that weight.", "These states are calculated without spin–orbit coupling, which would split Pt 5d.", "The remaining notes are on the crystal's structure and ground state.", "r²SCAN can give a metal moments that are too large, or that the real one lacks, and can choose the wrong order.", "r²SCAN's large moments on Mn made several metals' volumes over 5% too large in our tests."], "structure": {"cell": {"a": 3.935, "c": 14.744}, "sites": [["Mn", "2a", 0, 0, 0], ["Mn", "4e", 0, 0, 0.2506], ["Ni", "2b", 0, 0, 0.5], ["Pt", "8g", 0, 0.5, 0.1234]], "relaxed_in": "r²SCAN", "starting_structure": "a calculated one from the Alexandria database"}, "values": {"filled_shells": {"Mn 3d": {"electrons_per_atom": 5.5, "centre_eV": -3.04, "lower_mark_eV": -5.2, "upper_mark_eV": -1.1}, "Ni 3d": {"electrons_per_atom": 8.7, "centre_eV": -1.98, "lower_mark_eV": -4.2, "upper_mark_eV": -0.6}, "Pt 5d": {"electrons_per_atom": 9.1, "centre_eV": -3.5, "lower_mark_eV": -5.6, "upper_mark_eV": -1.2}}, "states_at_the_fermi_level_per_eV_per_atom": 0.4, "mean_states_per_eV_per_atom_in_ranges_from_the_fermi_level": {"−1.5 to 0 eV": 1.07, "−0.3 to 0 eV": 0.67, "0 to 0.3 eV": 0.31, "0 to 1.5 eV": 0.28}, "shares_at_the_fermi_level_percent": {"Pt 5d": 37, "Ni 3d": 21, "Mn 3d": 20, "the rest": 23}, "states_at_the_fermi_level_per_eV_per_atom_of_its_element": {"Mn 3d": 0.21, "Ni 3d": 0.66, "Pt 5d": 0.29}}, "ground_state": {"method": "r²SCAN", "program": "our DFT code", "energy_above_hull_meV_per_atom": 0, "magnetic_order": "antiferromagnetic"}, "notes_on_the_results": {"notes": ["Within 1.5 eV of the Fermi level the density of states, per eV and atom and averaged over about 0.1 eV, is highest (1.59) at −1.20 eV. Within 1.5 eV of the Fermi level it is lowest (0.096) at +0.90 eV."]}, "run_times": {"this_property": ["Our DFT code, r²SCAN single point with density of states (16 atoms, 243 k-points, 1,445-point k-mesh for the density of states, spin-polarised): 63 s on 16 vCPUs (Intel Xeon)."]}}